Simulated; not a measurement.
{"formula": "CdSnP2", "space_group": "I-42d", "property": "the electronic and static permittivities, Born charges and optical vibrations at Γ", "method": {"name": "a repeat of the dielectric response, starting from the crystal as relaxed in r²SCAN+rVV10", "program": "VASP 6.6.1; our DFT code", "the_first_calculation_was_run_in": "r²SCAN+rVV10", "as_run": ["The electronic permittivity wasn't repeated. In r²SCAN+rVV10 the least direct gap is only 0.81 eV, and under 1 eV VASP's response needs more k-points than we give it time for. The ions' part of the permittivity wasn't repeated."], "the_first_calculation_in_general": "Perturbation theory gives the electronic permittivity and, except in most magnets, the Born charges. Where it can't take the ground state's functional, another stands in. Harmonic vibrations give the ions' part. Against measurements, r²SCAN's electronic permittivity was typically 5% off (HSE06's 2%), at worst 31% high or 66% low, and the top frequency 3%. Across 120 crystals, r²SCAN's static permittivity was typically 4% off below 20, and 21% above. Our DFT code gives the electrons' response and force constants. A repeat uses VASP. Our own scripts take slopes where runs give only forces or Berry phases, impose symmetry and sum rules, find the modes, and apply Gonze and Lee's formulas."}, "notes": ["VASP calculated the vibrations at Γ from displacements in r²SCAN+rVV10, for the crystal as our DFT code relaxed it."], "caution": "Some of these results are doubtful; see the notes after them.", "values": {"lowest_optical_vibration_at_Γ_in_cm⁻¹": 58, "highest_vibration_at_Γ_without_the_longitudinal_shift_in_cm⁻¹": 350}, "structure": {"cell": {"a": 5.911, "c": 11.551}, "sites": [["Cd", "4a", 0, 0, 0], ["Sn", "4b", 0, 0, 0.5], ["P", "8d", 0.2571, 0.25, 0.125]], "relaxed_in": "r²SCAN+rVV10", "starting_structure": "a calculated one from the Materials Project"}, "notes_on_the_results": {"notes": ["The electronic permittivity wasn't repeated. In r²SCAN+rVV10 the least direct gap is only 0.81 eV, and under 1 eV VASP's response needs more k-points than we give it time for. The ions' part of the permittivity wasn't repeated.", "The Born charges weren't repeated either, so only the lowest and highest transverse frequencies count as repeated.", "Optical vibrations at Γ in cm⁻¹, each with the element that has the largest share of its kinetic energy: 58 (×2, 71% Cd), 74 (49% Cd), 76 (70% Cd), 94 (×2, 61% Sn), 147 (×2, 50% Sn), 174 (71% Sn), 276 (82% P), 279 (×2, 85% P), 286 (100% P), 299 (100% P), 311 (×2, 79% P), 329 (100% P), 338 (×2, 86% P), 339 (90% P), 350 (88% P). In a polar crystal these are the transverse frequencies."]}, "run_times": {"this_calculation": ["Our DFT code, r²SCAN+rVV10 finite-difference Γ-point phonons with their ground state (8 atoms, 432 k-points): 2.5 min on 16 vCPUs (AMD EPYC)."]}}